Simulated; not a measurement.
{"formula": "HfCo4Zn8", "space_group": "I4/mmm", "property": "magnetic ground state among collinear orders", "method": {"name": "r²SCAN", "program": "dft", "known_error": "On metals of V to Ni other than oxides and halides in our tests, it told rightly whether a magnet has a net moment or is an antiferromagnet in 82 of 96, made strong magnets' net moments 14% too large on average, and gave moments to 13 of 22 that have no magnetic order. Its competing phases and elements may have used any of our builds. Put on one zero, their energies agreed within 0.13 meV per atom in nine of ten, but about one magnetic run in fifty ended in another state."}, "notes": ["The moments are spins alone, and a site's is that within a sphere whose radius is about 0.4 of its atom's shortest bond.", "The values with spin–orbit coupling rest on a further run, with no atom moved and the spins started along c. All the others leave it out.", "Moments that are too large can reverse the polarisation's sign, as they do in iron.", "r²SCAN puts the magnetic metals Cr, Fe and Co too low in energy beside many of their compounds, so one that has been made can seem unstable, most of all where that element is among its competing phases.", "In our tests r²SCAN made most magnetic metals' net moments too large, a few by over half. A weak moment can be several times too large, and even a large one may not be real."], "caution": "Some of these results are doubtful; see the notes after them.", "values": {"magnetic_order": "ferromagnetic", "kind_of_order_is_decided_in_this_method": true, "net_moment_μB_per_formula_unit": 5.84, "magnetisation_T": 0.39, "site_moments_μB": {"Hf": 0.09, "Co": 1.53}, "spin_polarisation_at_fermi_level_percent": -11, "with_spin_orbit": {"sizes_of_spin_moments_μB": {"Co": 1.53}, "net_spin_moment_μB_per_formula_unit": 5.83}, "without_it_on_the_same_k_points": {"sizes_of_spin_moments_μB": {"Co": 1.54}, "net_spin_moment_μB_per_formula_unit": 5.84}, "list_of_orders": [{"order": "parallel spins", "energy_meV_per_magnetic_atom": 0}, {"order": "spins opposed in none of the Co–Co pairs at 2.43 Å, 1/4 at 4.24 Å and half at 5.99 Å", "energy_meV_per_magnetic_atom": 6.0}, {"order": "spins opposed in none of the Co–Co pairs at 2.43 Å, half at 4.24 Å and all at 5.99 Å", "energy_meV_per_magnetic_atom": 17.5}, {"order": "spins opposed in none of the Co–Co pairs at 2.43 Å, half at 4.24 Å and half at 5.99 Å", "energy_meV_per_magnetic_atom": 18.3}, {"order": "spins opposed in all of the Co–Co pairs at 2.43 Å, all at 4.24 Å and none at 5.99 Å", "energy_meV_per_magnetic_atom": 166}]}, "structure": {"cell": {"a": 8.478, "c": 4.851}, "sites": [["Hf", "2a", 0, 0, 0], ["Co", "8f", 0.25, 0.25, 0.25], ["Zn", "8i", 0.3385, 0, 0], ["Zn", "8j", 0.2819, 0.5, 0]], "relaxed_in": "r²SCAN", "starting_structure": "a calculated one from the Alexandria database"}, "ground_state": {"method": "r²SCAN", "program": "dft", "energy_above_hull_meV_per_atom": 25}, "notes_on_the_results": {"notes": ["By their coarse meshes of k-points, the list's energies can be several meV off.", "The polarisation is averaged over about 0.1 eV, and is negative since it favours the minority spin.", "This is the lowest state found from 11 collinear starts. The list's distances and energies, per Co, are from rougher runs with fewer k-points, on the structure relaxed from parallel spins. With the two compared states relaxed and with the full k-points, the best other state of short period (spins opposed in none of the pairs at 2.43 Å, half at 4.24 Å and all at 5.99 Å) lies 16.3 meV per Co higher. An order that turns over less often, as with two layers up and two down, or unevenly, as with one spin in four, lies closer to parallel spins, at +6.7 meV per Co with the full k-points, but isn't counted as the best other state. At least one more order whose period is longer than the shortest in its direction lies closer too, and isn't counted either. The list leaves out further states, from +36 up."]}}